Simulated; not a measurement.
{"formula": "MgAl(HPO4)(PO4)·2H2O", "space_group": "P2_1", "property": "effective masses", "method": {"name": "r²SCAN without spin–orbit coupling or phonons, as the bare bands' conductivity masses, averaged over each edge's carriers at 300 K", "program": "The DFT code and BoltzTraP2 26.3.1", "known_error": "We have no test on bands as narrow as its holes', whose masses depend strongly on the functional, and whose real carriers often hop as small polarons, while in our tests the electrons' masses of 12 semiconductors were 8% off HSE06's."}, "notes": ["A carrier's mass is the harmonic mean over directions.", "The distance to the next band is the least at one k-point, among the states within 0.1 eV of the edge.", "Values are capped at 50 mₑ. A heavier mass is only rough, and the interpolation's noise can make it far too light.", "Coordinates of k are in the reciprocal axes of the conventional cell.", "The remaining notes are on the crystal's structure and ground state.", "The gap in r²SCAN is typically 20 to 30% too narrow, by our tests."], "caution": "Some of these results are doubtful; see the notes after them.", "structure": {"cell": {"a": 4.986, "b": 7.767, "c": 9.933, "beta": 102.92}, "sites": [["Mg", "2a", 0.0132, -0.0058, 0.3484], ["Al", "2a", 0.2249, 0.5403, 0.1265], ["H", "2a", 0.249, 0.1447, 0.1678], ["H", "2a", 0.25, 0.7367, 0.8297], ["H", "2a", 0.2484, 0.8252, 0.6893], ["H", "2a", 0.2847, 0.2741, 0.4934], ["H", "2a", 0.4143, 0.9739, 0.2054], ["P", "2a", 0.3087, 0.2571, 0.9201], ["P", "2a", 0.3614, 0.6092, 0.4353], ["O", "2a", 0.1129, 0.1029, 0.8838], ["O", "2a", 0.1583, 0.7379, 0.7327], ["O", "2a", 0.2106, 0.7767, 0.4128], ["O", "2a", 0.2337, 0.0281, 0.1996], ["O", "2a", 0.238, 0.4775, 0.5165], ["O", "2a", 0.252, 0.3377, 0.054], ["O", "2a", 0.2853, 0.3826, 0.8035], ["O", "2a", 0.3297, 0.149, 0.4823], ["O", "2a", 0.3942, 0.6851, 0.0372], ["O", "2a", 0.3983, 0.5234, 0.2989]], "relaxed_in": "r²SCAN", "starting_structure": "a calculated one from the Materials Cloud three-dimensional crystals database, as copied in the data set Massive Atomic Diversity"}, "values": {"electron_mass_mₑ": 0.52, "electron_masses_by_direction_mₑ": {"at 5° from [101]": 0.53, "across that direction": 0.51}, "electron_density_of_states_mass_mₑ": 0.51, "effective_density_of_conduction_states_at_300_K_per_cm3": 9.1e+18, "conduction_bottom_at": "Γ", "distance_to_the_next_conduction_band_eV": 1.67, "hole_mass_mₑ": 16, "hole_masses_by_direction_mₑ": {"along b": 7.2, "at 2° from a": 23, "at 2° from the normal to the ab plane": "over 50"}, "hole_density_of_states_mass_mₑ": 17, "effective_density_of_valence_states_at_300_K_per_cm3": 1.7e+21, "valence_top_at": "zone-boundary point k = (0.5, 0, −0.5)", "distance_to_the_next_valence_band_eV": 0.0}, "ground_state": {"method": "r²SCAN", "program": "dft", "energy_above_hull_meV_per_atom": 8, "magnetic_order": "none"}, "notes_on_the_results": {"notes": ["Holes, whose edge lies at the zone-boundary point k = (0.5, 0, −0.5): 7.19 mₑ along b, 23.3 at 2° from a and 170 at 2° from the normal to the ab plane, with a harmonic mean of 16.0. Their density-of-states mass, with all bands and valleys, is 16.8 mₑ. At the edge's own wavevector, the next band lies 0.10 eV lower. Among the states within 0.1 eV of the edge, that vertical distance falls to zero.", "A check of the slopes at some points suggests that the interpolation makes the holes about 8% too light."]}, "run_times": {"this_property": ["r²SCAN single point with band energies, 5 runs (38 atoms, 30 k-points): from 26 s (bands at 52 k-points) to 69 s (bands at 320 k-points) on 16 vCPUs (AMD EPYC), summing to 4.0 min.", "BoltzTraP2, band interpolation and Boltzmann transport (38 atoms, 8 bands, 472 irreducible k-points): 5 s on 4 vCPUs (AMD EPYC).", "Together these used 65 vCPU-minutes."]}}